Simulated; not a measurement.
{"what": "The least recoil energy that knocks AlF off a surface, as in sputtering and in the ion step of plasma atomic layer etching", "surface": "bare Al(100), then modified (added F: 1 in the cell, or 0.8 per nm²)", "kick": "It's given to the group AlF, led by its Al, with ligands that it shared with its neighbours, along the outward normal. All its atoms get the same velocity, whereas a real collision usually hits one. Of a recoil of the Al alone, only 59% would be the motion of the group as a whole, so its threshold could be quite different.", "series": "Other records change the material, its ending, the modifier, its coverage, the kicked atoms or the angle.", "method": "Born–Oppenheimer molecular dynamics in plane-wave PAW DFT, with r²SCAN in VASP, a cutoff of 400 eV and no dipole correction. It has a shifted 2×2 mesh, Gaussian smearing of 0.2 eV, whose free energy it follows, and the PAW files Al and F.", "search": "The kicked atoms are given one common velocity, and the rest start still, at 0 K. Velocity Verlet moves them on VASP's forces, with no thermostat and a time step that keeps each move under about 0.1 Å. As bonds stretch, the electrons are solved again from spin-polarised starts, and a lower state is taken. A trial near the threshold then goes back to about where that state became the lower. The energy that it still gains is added to the outward motion of the kicked atoms and their ligands. A trial ends once the leading atom has turned back, or has come clear, with whatever it carries, by 2.5 Å more than the covalent radii's sum and at least 4 Å, or by 0.8 Å less once it's over the whole slab and pulled by under 0.2 eV/Å. One that does neither in 1.6 ps or 700 steps, or that nears the slab's next image, counts as not leaving. One that is clear counts as leaving if it has energy to spare. That is its kinetic energy along the normal, less the binding that remains and the numerical drift of the total energy, of which a hot molecule, or one with atoms that weren't kicked, is charged only its rise's share. The binding comes from the slab and the fragment calculated apart, each neutral and as it stands. Kicks are tried until one that takes it off and one that doesn't lie within 6%. That assumes that a stronger kick never does less, which can fail where the atom runs into others or can take them with it. Where that seemed likely, a weaker kick was tried too.", "limits": "This is one site and one direction, and counts only the first flight. What leaves is taken to be neutral, and the electrons stay in their lowest state that was found. Their total spin is free to change, which a real flight may be too quick for, and would then cost more. There are no vibrations, which would spread the threshold, and no spin–orbit coupling, which would lower it for a heavy open-shell atom. It isn't the ion energy at which sputtering begins, since an ion passes on only part of its energy, and that has to be turned outwards.", "check_against_measurements": "Three thresholds in r²SCAN were checked against electron-beam damage. A threshold's largest part is the energy to free an atom, which was checked by 24 elements' cohesive energies, without zero-point or spin–orbit terms. In r²SCAN those are a mean of 0.36 eV (6%) off, and the differences between elements 0.51 eV (25%), of which 94% have the right sign. The three thresholds meet the marks that were set beforehand, but those differences miss theirs, of 20%, so a comparison between elemental solids is rough. Al's own cohesive energy is 3.61 eV, 6.5% over the measured one (Kittel, 2005). Its bonds to other elements weren't checked.", "slab": "Al₈₀F, over 127 Å². The slab was cut from the bulk crystal, with 5 atomic layers. The lowest 2 are held at the bulk's places. The modified layer is the lowest, in r²SCAN+rVV10 in our DFT code, of those that learned potentials proposed after 5,553 trial structures. A plasma leaves a layer that is less ordered, and often thicker. Its lattice is r²SCAN+rVV10's, from our DFT code. Its free atoms were relaxed in r²SCAN in VASP, to a largest force of 0.03 eV/Å.", "threshold_in_r²SCAN": {"eV": 3.11, "between_eV": [2.961, 3.124], "found": "where the spare energy vanishes, by interpolation", "the_Al_leaves_just_above_it_as": "AlF", "ratio_to_the_frozen_removal_energy": 1.1}, "the_kicked_atoms": {"about": "In r²SCAN, before the kick. Bonds are judged by distance, up to 1.25 times the covalent radii's sum, but none is counted between a compound's cations, and only one for an H on a non-metal. Bader's charges scatter by about 0.1 e between like atoms.", "kicked_mass_Da": 46.0, "depth_of_the_Al_under_the_highest_atom_Å": 1.16, "bonds_to_the_rest_Å": {"Al–Al": [2.75, 2.86, 2.86, 2.86, 2.86, 2.87, 2.87, 2.92], "F–Al": [1.86]}, "bonds_within_the_group_Å": {"Al–F": [1.87]}, "Bader_charges_e": {"the_kicked_Al": 0.55, "the_whole_group": -0.43, "mean_of_the_atoms_that_hold_it": {"Al": 0.06}}}, "frozen_removal_energy": {"about": "The energy to take the kicked atoms far away with every atom frozen, theirs and the slab's, as single points on the r²SCAN structure. The slab and the free atoms are each neutral, and each the lowest that a few starting spins led to. The other methods start from r²SCAN's electronic states, and only rVV10 has long-range dispersion. Nothing relaxes, so it's more than a desorption energy.", "eV": {"r²SCAN": 2.81, "r²SCAN+rVV10": 3.02, "PBEsol": 2.83, "RPBE": 1.93}, "the_methods": "agree that it costs energy", "spread_eV": 1.09, "spread_%_of_r²SCAN's": 38.7, "moments_in_r²SCAN_μB": {"free AlF": 0, "the slab that is left": 0.12}}, "trials_in_r²SCAN": [{"kick_eV": 2.961, "outcome": "AlF comes clear, but would fall back", "after_fs": 198, "steps_calculated": 65, "highest_rise_of_the_group's_centre_Å": 3.55, "kinetic_energy_along_the_normal_eV": 0.09, "binding_that_remains_eV": 0.15, "spare_eV": -0.11, "drift_of_the_total_energy_%_of_the_kick": 1.6}, {"kick_eV": 3.124, "outcome": "AlF leaves", "after_fs": 168, "steps_calculated": 57, "highest_rise_of_the_group's_centre_Å": 3.6, "kinetic_energy_along_the_normal_eV": 0.27, "binding_that_remains_eV": 0.19, "spare_eV": 0.01, "drift_of_the_total_energy_%_of_the_kick": 2.2}, {"kick_eV": 4.238, "outcome": "AlF leaves", "after_fs": 121, "steps_calculated": 50, "highest_rise_of_the_group's_centre_Å": 3.85, "kinetic_energy_along_the_normal_eV": 1.52, "binding_that_remains_eV": 0.17, "spare_eV": 1.29, "drift_of_the_total_energy_%_of_the_kick": 1.4}], "the_slowest_flight_that_left": {"about": "In r²SCAN, after the kick of 3.124 eV. The rise, the kinetic energy and the pull are along the normal, for the centre of mass of the kicked atoms with any ligands that hung on them, less any that have broken away. Their moment is that within the PAW spheres, which hold only part of it.", "columns": ["fs", "rise_Å", "kinetic_energy_eV", "the_cell's_potential_energy_eV", "pull_back_eV_per_Å", "moment_μB"], "rows": [[15.23, 0.53, 2.62, 0.46, 1.25, 0.0], [30.71, 1.02, 2.1, 0.93, 0.84, 0.0], [48.32, 1.52, 1.74, 1.31, 0.74, 0.0], [68.95, 2.04, 1.32, 1.63, 0.86, 0.0], [90.76, 2.51, 0.92, 1.86, 0.9, 0.0], [121.82, 3.04, 0.51, 2.17, 0.63, 0.0], [161.05, 3.53, 0.28, 2.35, 0.25, 0.0]], "hardest_pull_eV_per_Å": 1.28, "at_a_rise_of_Å": 0.45, "as_AlF_comes_clear": {"angle_from_the_normal_deg": 7, "kinetic_energy_of_its_sideways_motion_eV": 0.0, "kinetic_energy_of_its_rotation_and_vibration_eV": 0.38, "kinetic_energy_of_the_slab_eV": 0.2, "largest_move_of_an_atom_of_the_slab_Å": 0.21}}, "tests_of_the_method": {"The frozen removal energy in r²SCAN on a Γ-centred 3×3 mesh": {"eV": 2.71, "difference_eV": -0.1, "difference_%": -3.6}}, "structure": {"about": "In Å, with atoms counted from 0.", "cell": [[11.281, 0.0, 0.0], [0.0, 11.281, 0.0], [0.0, 0.0, 23.3]], "symbols": ["Al", "Al", "Al", "Al", "Al", "Al", "Al", "Al", "Al", "Al", "Al", "Al", "Al", "Al", "Al", "Al", "Al", "Al", "Al", "Al", "Al", "Al", "Al", "Al", "Al", "Al", "Al", "Al", "Al", "Al", "Al", "Al", "Al", "Al", "Al", "Al", "Al", "Al", "Al", "Al", "Al", "Al", "Al", "Al", "Al", "Al", "Al", "Al", "Al", "Al", "Al", "Al", "Al", "Al", "Al", "Al", "Al", "Al", "Al", "Al", "Al", "Al", "Al", "Al", "Al", "Al", "Al", "Al", "Al", "Al", "Al", "Al", "Al", "Al", "Al", "Al", "Al", "Al", "Al", "Al", "F"], "positions": [[1.41, 1.41, 2.0], [1.41, 4.23, 2.0], [1.41, 7.051, 2.0], [1.41, 9.871, 2.0], [4.23, 1.41, 2.0], [4.23, 4.23, 2.0], [4.23, 7.051, 2.0], [4.23, 9.871, 2.0], [7.051, 1.41, 2.0], [7.051, 4.23, 2.0], [7.051, 7.051, 2.0], [7.051, 9.871, 2.0], [9.871, 1.41, 2.0], [9.871, 4.23, 2.0], [9.871, 7.051, 2.0], [9.871, 9.871, 2.0], [2.82, 2.82, 3.994], [2.82, 5.64, 3.994], [2.82, 8.461, 3.994], [2.82, 0.0, 3.994], [5.64, 2.82, 3.994], [5.64, 5.64, 3.994], [5.64, 8.461, 3.994], [5.64, 0.0, 3.994], [8.461, 2.82, 3.994], [8.461, 5.64, 3.994], [8.461, 8.461, 3.994], [8.461, 0.0, 3.994], [0.0, 2.82, 3.994], [0.0, 5.64, 3.994], [0.0, 8.461, 3.994], [0.0, 0.0, 3.994], [4.229, 4.232, 6.073], [4.226, 7.051, 6.086], [4.229, 9.87, 6.073], [4.231, 1.41, 6.07], [7.049, 4.23, 6.079], [7.052, 7.051, 6.065], [7.049, 9.871, 6.078], [7.066, 1.41, 6.071], [9.873, 4.23, 6.079], [9.87, 7.051, 6.065], [9.873, 9.871, 6.079], [9.856, 1.41, 6.071], [1.412, 4.232, 6.073], [1.415, 7.051, 6.086], [1.412, 9.87, 6.073], [1.409, 1.41, 6.07], [5.655, 5.64, 8.132], [5.656, 8.462, 8.132], [5.651, 0.007, 8.13], [5.651, 2.814, 8.13], [8.461, 5.64, 8.151], [8.461, 8.461, 8.151], [8.461, 0.004, 8.144], [8.461, 2.817, 8.143], [-0.015, 5.64, 8.132], [-0.015, 8.462, 8.132], [-0.01, 0.006, 8.13], [-0.01, 2.814, 8.131], [2.82, 5.652, 8.168], [2.82, 8.449, 8.168], [2.82, 0.0, 8.121], [2.82, 2.82, 8.121], [7.029, 7.051, 10.207], [7.06, 9.879, 10.172], [7.053, 1.41, 10.174], [7.06, 4.222, 10.172], [9.892, 7.051, 10.207], [9.861, 9.879, 10.172], [9.868, 1.41, 10.174], [9.861, 4.222, 10.172], [1.363, 7.051, 10.209], [1.397, 9.913, 10.134], [1.411, 1.411, 10.17], [1.397, 4.189, 10.135], [4.278, 7.051, 10.209], [4.243, 9.914, 10.134], [4.229, 1.411, 10.17], [4.243, 4.188, 10.134], [2.821, 7.051, 11.374]], "held_atoms": [0, 1, 2, 3, 4, 5, 6, 7, 8, 9, 10, 11, 12, 13, 14, 15, 16, 17, 18, 19, 20, 21, 22, 23, 24, 25, 26, 27, 28, 29, 30, 31], "kicked_atoms": [72, 80], "direction_of_the_kick": [0, 0, 1], "moves_of_over_0.2_Å_by_the_end_of_the_trial_at_3.124_eV": {"Al 72": [0.78, 0.0, 3.48], "Al 73": [0.02, -0.03, 0.2], "Al 75": [0.02, 0.03, 0.2], "Al 77": [-0.07, -0.07, 0.19], "Al 79": [-0.07, 0.07, 0.19], "F 80": [-1.47, 0.0, 3.76]}}, "run_times": ["r²SCAN relaxation in VASP (81 atoms): 884 s on 32 vCPUs (Intel Xeon).", "single point in VASP (r²SCAN), 7 runs (79 to 81 atoms): 119 to 1,059 s each on 32 vCPUs (AMD EPYC, Intel Xeon).", "single points of a free atom or molecule in VASP, in several spin states (r²SCAN), 4 runs (2 atoms): 30 to 45 s each on 16 vCPUs (AMD EPYC).", "a leg of a r²SCAN trajectory in VASP, 5 runs (81 atoms): 995 to 4,751 s each on 32 vCPUs (AMD EPYC, Intel Xeon).", "single points in VASP (r²SCAN, r²SCAN+rVV10, PBEsol, RPBE), 2 runs (79 to 81 atoms): 259 to 291 s each on 32 vCPUs (AMD EPYC).", "single points of a free atom or molecule in VASP, in several spin states (r²SCAN, r²SCAN+rVV10, PBEsol, RPBE) (2 atoms): 51 s on 16 vCPUs (AMD EPYC).", "r²SCAN single point in VASP, with Bader's charges by critic2 (81 atoms): 209 s on 32 vCPUs (AMD EPYC)."]}